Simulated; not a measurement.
{"formula": "C12H23N2P", "space_group": "Cmc2_1", "property": "Bader charges", "method": {"name": "r²SCAN+rVV10, with Bader's analysis of the density", "program": "our DFT code", "known_error": "In our tests on over 100 crystals, our DFT code's and VASP's mean charges of an element differed by 0.01 e in the median, and by about 0.3 e at most, in perchlorates, where our DFT code's match a calculation with all the electrons."}, "notes": ["Sites are numbered by element in the order of the structure's list, and are given only where an element's atoms differ by 0.05 e or more.", "A Bader charge is not an oxidation state: in a salt it's usually smaller, and in an alloy it also counts how the atoms share the space.", "Our own script averages the atoms' charges, and gives any maximum of the density on a bond between two like atoms of a non-metal or metalloid to those atoms.", "The remaining notes are on the crystal's structure and ground state.", "In a crystal of molecules, the gap in r²SCAN+rVV10 was typically 35 to 45% narrower than by G₀W₀ in our tests."], "structure": {"cell": {"a": 10.674, "b": 12.198, "c": 10.099}, "sites": [["C", "4a", 0, 0.021, 0], ["C", "4a", 0, 0.057, 0.3997], ["C", "4a", 0, 0.168, 0.4222], ["C", "4a", 0, 0.2143, 0.5588], ["C", "8b", 0.1469, 0.4088, 0.2294], ["C", "8b", 0.1601, 0.3537, 0.0942], ["C", "8b", 0.1606, 0.4669, 0.713], ["C", "8b", 0.2511, 0.367, 0.3214], ["H", "4a", 0, 0.027, 0.2988], ["H", "4a", 0, 0.1487, 0.6317], ["H", "4a", 0, 0.1996, 0.2279], ["H", "8b", 0.0823, 0.2658, 0.5746], ["H", "8b", 0.0918, 0.3849, 0.0235], ["H", "8b", 0.098, 0.4362, 0.6361], ["H", "8b", 0.151, 0.2646, 0.0991], ["H", "8b", 0.1417, 0.4228, 0.8051], ["H", "8b", 0.158, 0.1143, 0.777], ["H", "8b", 0.2531, 0.3726, 0.054], ["H", "8b", 0.2458, 0.2783, 0.3357], ["H", "8b", 0.2478, 0.4066, 0.4184], ["H", "8b", 0.2568, 0.4477, 0.6829], ["P", "4a", 0, 0.3796, 0.3264], ["N", "4a", 0, 0.09, 0.0798], ["N", "4a", 0, 0.2378, 0.3181]], "relaxed_in": "r²SCAN+rVV10", "starting_structure": "a measured one from the Crystallography Open Database"}, "values": {"mean_charges_e": {"C": 0.04, "H": 0.04, "P": 1.52, "N": -1.48}, "charges_of_unlike_sites_e": {"C1": 0.86, "C2": 0.1, "C3": 0.53, "C4": -0.02, "C5": -0.39, "C6": -0.02, "C7": -0.03, "C8": -0.03, "H1": 0.1, "H2": 0.03, "H3": 0.48, "H4": 0.05, "H5": 0.0, "H6": 0.01, "H7": 0.02, "H8": 0.01, "H9": 0.0, "H10": 0.0, "H11": 0.01, "H12": 0.02, "H13": 0.02, "N1": -1.37, "N2": -1.58}, "mean_basin_volumes_Å3": {"C": 9.5, "H": 6.7, "P": 16.6, "N": 17.7}}, "ground_state": {"method": "r²SCAN+rVV10", "program": "our DFT code", "energy_above_hull_meV_per_atom": 119, "magnetic_order": "none"}, "notes_on_the_results": {"notes": ["The basins leave out 3% of the cell, where the density is under 0.001 electrons per bohr³.", "The remaining notes are on the crystal's structure and ground state.", "Its volume ends 7% smaller than in the measured structure from which it began. The calculation leaves out thermal and zero-point expansion."]}, "run_times": {"this_property": ["Our DFT code, r²SCAN+rVV10 single point with Bader charges (76 atoms, 60 k-points): 48 s on 16 vCPUs (Intel Xeon)."]}}